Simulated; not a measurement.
{"formula": "ZnFe(CO3)2", "space_group": "P-1", "property": "lattice thermal conductivity", "of": {"temperature_K": 600}, "method": {"name": "the phonons' Boltzmann equation with three-phonon, four-phonon and isotope scattering but none by spins, and wave-like tunnelling between branches, on forces from r²SCAN+U", "program": "The DFT code, phono3py 4.13 and FourPhonon 1.3, with our own scripts for the force constants", "known_error": "In our test of r²SCAN near 300 K on 7 crystals with such strongly damped phonons, it was typically a factor of 1.4 from the measured value, and mostly too low. None of those was a metal or a magnet, or held hydrogen."}, "notes": ["Those differ slightly, which adds to the error of any difference between the runs, and can by itself fail a check.", "The crystal is taken as perfectly ordered, and any mixing of its elements on one kind of site, as in a solid solution, would usually lower the conductivity, and greatly if their masses differ widely.", "The conductivity is a mean over directions, for the perfect lattice as it is at 0 K, whether or not that survives to this temperature.", "The force constants were fitted to the forces in 70 randomly displaced supercells, with Born charges found by perturbation theory with PBEsol+U, on the crystal as relaxed in that, with a U of 3.5 eV on Fe.", "The forces are those of the antiferromagnetic state that was calculated, at 0 K. Heat that the spins carry is left out, and so is their scattering of phonons. That scattering would lower the lattice's part, above all where the spins are disordered. In our test at 300 K, MnF₂, MnO and MnTe, and NiO and Fe₂O₃ with a U, came out at 0.7 to 1.4 times their measured conductivities, but Cr₂O₃ at 3.4 times.", "The strongest bonds set the cubic forces' share, which says little of a loosely held atom.", "The carriers' medians are weighted by the heat that each mode carries, and that of the free path needn't be the product of the other two. These medians follow whichever modes still carry the heat, so more scattering can raise them.", "Branches are counted from the lowest at each wavevector.", "The phonons' mesh has 1,089 wavevectors, and a listed mode's share of the heat is that of all its equivalent wavevectors together. The modes nearest Γ also stand for the longer waves that the mesh misses, so their shares, and those of the lowest frequencies, depend on the mesh. The four-phonon rates are sampled at random, so the lifetime and share of a mode that is scattered mostly that way can be far off.", "Tunnelling between branches is in the conductivity, and is left out of the shares of the heat and of the medians.", "An element's sites are numbered in the order in which the structure lists them.", "The heat capacity and the diffusivity too are the vibrations' alone.", "Wavevectors q are in the reciprocal axes of the conventional cell.", "The remaining notes are on the crystal's structure and ground state.", "The crystal's structure is within 0.1 Å of space group R-3.", "In our tests on oxides, the gap in r²SCAN with a U missed measured ones by 0.5 eV on average, and was about as often too wide as too narrow.", "r²SCAN+U can choose the wrong magnetic order, or give one to a crystal that really has none.", "With a U, an order of the d orbitals can distort a crystal far more than it really does."], "caution": "Some of these results are doubtful; see the notes after them.", "structure": {"cell": {"a": 4.652, "b": 4.683, "c": 5.722, "alpha": 90.5, "beta": 113.71, "gamma": 119.7}, "sites": [["Zn", "1a", 0, 0, 0], ["Fe", "1g", 0, 0.5, 0.5], ["C", "2i", 0.4957, 0.7489, 0.245], ["O", "2i", 0.2233, 0.474, 0.2472], ["O", "2i", 0.2267, 0.2481, 0.7546], ["O", "2i", 0.4904, 0.0206, 0.2451]], "relaxed_in": "r²SCAN+U (U = 2.5 eV on Fe)", "starting_structure": "a calculated one, made by putting other elements into a structure from the Materials Project or the Crystallography Open Database and relaxing it with the learned potential PET-OMat"}, "values": {"conductivity_W_per_m_K": 3.0, "conductivity_by_axis_W_per_m_K": {"a": 3.1, "b": 3.2, "c": 2.8}, "principal_conductivities_W_per_m_K": [2.7, 3.0, 3.2], "isotopically_pure_conductivity_W_per_m_K": 3.0, "conductivity_in_100_nm_grains_W_per_m_K": 2.7, "conductivity_by_axis_within_one_100_nm_grain_W_per_m_K": {"a": 2.9, "b": 2.9, "c": 2.5}, "frequency_below_which_heat_is_carried_in_100_nm_grains_cm-1": {"50%": 103, "90%": 302}, "percent_of_heat_by_the_lowest_three_branches_in_100_nm_grains": 66, "lattice_thermal_diffusivity_mm2_per_s": 0.83, "isochoric_heat_capacity_MJ_per_m3_K": 3.58, "heat_carriers": {"median_free_path_nm": 5.5, "median_speed_km_per_s": 3.2, "median_lifetime_ps": 1.6, "percent_of_heat_capacity_that_carries_half_the_heat": 1.6}, "frequency_below_which_heat_is_carried_cm-1": {"50%": 95, "90%": 277}, "percent_of_heat_by_frequency_cm-1": {"0 to 200": 80, "200 to 400": 14, "400 to 600": 0, "600 to 800": 1, "800 to 1000": 0, "1000 to 1200": 0, "1200 to 1400": 0, "over 1400": 5}, "percent_of_heat_by_branch": {"1": 25, "2": 22, "3": 23, "4": 3, "5": 3, "6": 2, "7 to 30": 22}, "modes_that_carry_the_most_heat": [{"branch": 3, "at": "q = (0, 0, 1/9)", "equivalent_wavevectors": 2, "frequency_cm-1": 44, "speed_km_per_s": 5.9, "lifetime_ps": 19, "percent_of_heat": 3.8}, {"branch": 3, "at": "q = (1/11, 0, 0)", "equivalent_wavevectors": 2, "frequency_cm-1": 57, "speed_km_per_s": 6.9, "lifetime_ps": 5.2, "percent_of_heat": 1.4}, {"branch": 3, "at": "q = (−1/11, 1/11, 1/9)", "equivalent_wavevectors": 2, "frequency_cm-1": 61, "speed_km_per_s": 6.8, "lifetime_ps": 5.2, "percent_of_heat": 1.3}, {"branch": 2, "at": "q = (1/11, 0, −1/9)", "equivalent_wavevectors": 2, "frequency_cm-1": 28, "speed_km_per_s": 3.5, "lifetime_ps": 17, "percent_of_heat": 1.3}, {"branch": 3, "at": "q = (1/11, −1/11, 0)", "equivalent_wavevectors": 2, "frequency_cm-1": 60, "speed_km_per_s": 7.5, "lifetime_ps": 3.7, "percent_of_heat": 1.2}, {"branch": 3, "at": "q = (0, 1/11, −1/9)", "equivalent_wavevectors": 2, "frequency_cm-1": 61, "speed_km_per_s": 6.7, "lifetime_ps": 4.9, "percent_of_heat": 1.2}, {"branch": 3, "at": "q = (0, 1/11, 0)", "equivalent_wavevectors": 2, "frequency_cm-1": 59, "speed_km_per_s": 7.5, "lifetime_ps": 3.4, "percent_of_heat": 1.1}, {"branch": 2, "at": "q = (1/11, −1/11, 0)", "equivalent_wavevectors": 2, "frequency_cm-1": 31, "speed_km_per_s": 4.2, "lifetime_ps": 10, "percent_of_heat": 1.1}], "heat_capacity_weighted_anharmonic_linewidth_percent_of_frequency": 4.2, "cubic_forces_at_classical_thermal_displacements_percent_of_harmonic": 17, "four_phonon_percent_of_heat_carrying_phonons_scattering": 17, "tunnelling_percent_of_conductivity": 19}, "ground_state": {"method": "r²SCAN+U", "program": "dft", "energy_above_hull_meV_per_atom": 0, "magnetic_order": "antiferromagnetic"}, "notes_on_the_results": {"notes": ["The direction of the lowest principal value lies 17° from the normal to a and b.", "The conductivity would be 24% higher without four-phonon scattering, and 1% higher in the relaxation-time approximation.", "Our own correction for the longest sound waves, which phono3py's mesh samples poorly, gives 9% of the conductivity.", "The grains' walls are taken to scatter every phonon. The conductivity in grains includes 0.57 W/(m K) of tunnelling, which was calculated again with the walls' scattering added to the modes' widths. The values by axis within one grain include tunnelling.", "Tunnelling isn't calculated again for the mean values without four-phonon scattering and with one isotope of each element, but is held at 0.57 W/(m K).", "By the fitted force constants, the lowest optical mode at Γ is 164 cm⁻¹, with 42% of its kinetic energy on O (22% on O3 and 16% on O2), 40% on Zn and 13% on Fe; and the lowest mode of the waves that double the cell, at q = (0, 0, 1/2), is 93 cm⁻¹, with 53% of its kinetic energy on Zn and 37% on O (13% on O3 and 13% on O2). A mode can be low because its atoms are heavy, so these shares needn't show which atom is held most loosely.", "At 600 K its phonons are strongly damped. Heat then also shifts their frequencies, which is left out, and can change the value by a third or more.", "A separate calculation of its harmonic spectrum, by frozen waves, found no imaginary mode at its own wavevectors.", "The remaining notes are on the crystal's structure and ground state.", "The crystal's relaxation began in space group R-3 with 10 atoms in the primitive cell, and didn't keep that symmetry."]}, "run_times": {"this_property": ["Drawing of randomly displaced supercells: 3 s on 4 vCPUs (AMD EPYC).", "r²SCAN+U single point, 59 runs (spin-polarised): from 30 s (60 atoms, 2×2×2 k-mesh) to 5.9 min (100 atoms, 2×2×2 k-mesh) on 16 vCPUs, summing to 2.5 h.", "r²SCAN+U single point, with its SCF unconverged, 4 runs (100 atoms, 2×2×2 k-mesh, spin-polarised): 11 to 14 min each on 16 vCPUs (AMD EPYC), summing to 52 min.", "r²SCAN+U single point, 4 runs (100 atoms, 2×2×2 k-mesh, spin-polarised): 16 to 35 min each on 32 vCPUs (AMD EPYC), summing to 98 min.", "r²SCAN+U single point, 11 runs (spin-polarised): from 17 min (100 atoms, 4 k-points) to 44 min (80 atoms, 2×2×2 k-mesh) on 16 vCPUs (AMD EPYC), summing to 5.2 h.", "PBEsol+U single point, 4 runs (20 atoms, spin-polarised): from 10 s (32 k-points, light settings) to 30 s (54 k-points) on 4 vCPUs (AMD EPYC), summing to 72 s.", "PBEsol+U single point (20 atoms, 224 k-points, spin-polarised): 19 s on 16 vCPUs (AMD EPYC).", "PBEsol+U search for the lowest filling of the orbitals, 2 runs (20 atoms, 18 k-points, spin-polarised, light settings): 6 to 32 s each on 4 vCPUs (AMD EPYC).", "PBEsol+U relaxation (20 atoms, 54 k-points, spin-polarised, 6 steps): 15 s on 16 vCPUs (AMD EPYC).", "PBEsol+U single point with band energies, 3 runs (20 atoms, 224 k-points, spin-polarised): from 18 s (bands at 15 k-points) to 40 s (bands at 200 k-points) on 16 vCPUs (AMD EPYC), summing to 79 s.", "PBEsol+U DFPT permittivity and Born charges with their ground state (20 atoms, 54 k-points, spin-polarised): 1.7 min on 16 vCPUs (AMD EPYC).", "phono3py and FourPhonon, phonon Boltzmann transport with three-phonon scattering and randomly sampled four-phonon processes, after a fit of force constants to given forces (10 atoms, 1,089 three-phonon q-points): 9.9 min on 16 vCPUs (Intel Xeon).", "Together these used 193 vCPU-hours."]}}